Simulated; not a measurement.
{"formula": "Cd2SeS", "space_group": "I-42d", "property": "infrared spectrum", "method": {"name": "r²SCAN+rVV10, from the harmonic vibrations at Γ and the Born charges, with the response to a field in r²SCAN", "program": "dft", "known_error": "In our tests of r²SCAN on 200 measured infrared and Raman lines of 41 crystals, half of the frequencies were within 1.6% and nine in ten within 7%, soft ones worst, but no intensity was compared with a measurement."}, "notes": ["By symmetry, the optical modes are A1 + 3B1, seen in Raman spectra alone; 3B2 + 6E, seen in both Raman and infrared spectra; and 2A2, seen in neither.", "Only a few kinds of bond are examined in naming a mode's motion, so it may also stretch others.", "The lines are at their harmonic, transverse frequencies. Stability away from Γ wasn't calculated. Intensities are areas, averaged over directions and for a mole of the formula as it's written. A relative one has the largest as 100, and is null where symmetry forbids the line. Brackets give the direction of the field that is absorbed. Only the main shares of the kinetic energy are given.", "The remaining notes are on the crystal's structure and ground state.", "The gap in r²SCAN+rVV10 is typically 20 to 30% too narrow, by our tests."], "caution": "Some of these results are doubtful; see the notes after them.", "structure": {"cell": {"a": 5.976, "c": 11.94}, "sites": [["Cd", "8d", 0.2646, 0.25, 0.125], ["Se", "4a", 0, 0, 0], ["S", "4b", 0, 0, 0.5]], "relaxed_in": "r²SCAN+rVV10", "starting_structure": "a calculated one from the Alexandria database"}, "values": {"infrared_active_lines": 9, "strongest_line_cm-1": 257, "its_intensity_km_per_mol": 285, "total_intensity_km_per_mol": 916, "highest_polar_longitudinal_frequency_cm-1": 290, "lines": [{"frequency_cm-1": 43, "symmetry": "E (⊥ c)", "relative_intensity": 0, "raman_active": true, "kinetic_energy": "Cd 77%, Se 20%"}, {"frequency_cm-1": 57, "symmetry": "E (⊥ c)", "relative_intensity": 0, "raman_active": true, "kinetic_energy": "Cd 87%"}, {"frequency_cm-1": 65, "symmetry": "B1", "relative_intensity": null, "raman_active": true, "kinetic_energy": "Cd 79%, Se 17%"}, {"frequency_cm-1": 66, "symmetry": "B2 (∥ c)", "relative_intensity": 0, "raman_active": true, "kinetic_energy": "Cd 82%"}, {"frequency_cm-1": 133, "symmetry": "A2", "relative_intensity": null, "raman_active": false, "kinetic_energy": "Cd 100%"}, {"frequency_cm-1": 133, "symmetry": "A1", "relative_intensity": null, "raman_active": true, "kinetic_energy": "Cd 100%"}, {"frequency_cm-1": 146, "symmetry": "A2", "relative_intensity": null, "raman_active": false, "kinetic_energy": "Cd 100%"}, {"frequency_cm-1": 173, "symmetry": "B2 (∥ c)", "relative_intensity": 51, "raman_active": true, "kinetic_energy": "Se 62%, Cd 36%", "motion": "stretches Cd–Se"}, {"frequency_cm-1": 173, "symmetry": "E (⊥ c)", "relative_intensity": 93, "raman_active": true, "kinetic_energy": "Se 71%, Cd 28%", "motion": "stretches Cd–Se"}, {"frequency_cm-1": 184, "symmetry": "B1", "relative_intensity": null, "raman_active": true, "kinetic_energy": "Se 83%, Cd 17%", "motion": "stretches Cd–Se"}, {"frequency_cm-1": 187, "symmetry": "E (⊥ c)", "relative_intensity": 12, "raman_active": true, "kinetic_energy": "Se 76%, Cd 22%", "motion": "stretches Cd–Se"}, {"frequency_cm-1": 257, "symmetry": "E (⊥ c)", "relative_intensity": 100, "raman_active": true, "kinetic_energy": "S 88%", "motion": "stretches Cd–S"}, {"frequency_cm-1": 261, "symmetry": "B2 (∥ c)", "relative_intensity": 57, "raman_active": true, "kinetic_energy": "S 82%", "motion": "stretches Cd–S"}, {"frequency_cm-1": 278, "symmetry": "E (⊥ c)", "relative_intensity": 10, "raman_active": true, "kinetic_energy": "S 88%", "motion": "stretches Cd–S"}, {"frequency_cm-1": 282, "symmetry": "B1", "relative_intensity": null, "raman_active": true, "kinetic_energy": "S 95%", "motion": "stretches Cd–S"}]}, "ground_state": {"method": "r²SCAN+rVV10", "program": "dft", "energy_above_hull_meV_per_atom": 4, "magnetic_order": "none"}, "notes_on_the_results": {"notes": ["The second strongest line, at 173 cm⁻¹, is 93% as strong as the strongest, so a small error could make them change places.", "The Born charges, as means over directions and each element's atoms, are 2.21 for Cd, −2.09 for Se and −2.34 for S."]}, "run_times": {"this_property": ["r²SCAN+rVV10 finite-difference Γ-point phonons with their ground state (8 atoms, 147 k-points): 59 s on 16 vCPUs (AMD EPYC).", "r²SCAN DFPT permittivity and Born charges with their ground state (8 atoms, 147 k-points, 8×8×8 k-mesh for the density and further k-points of its own for the field's response): 1.9 min on 16 vCPUs (AMD EPYC).", "Together these used 45 vCPU-minutes."]}}